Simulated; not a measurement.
{"formula": "ZnTiO3", "space_group": "R-3c", "property": "refractive index and optical absorption", "method": {"name": "r²SCAN by independent particles, moved to HSE06's gap, without excitons, local fields, phonons or spin–orbit coupling", "program": "dft", "known_error": "In our tests on 54 crystals with direct gaps over 1.2 eV, it missed the refractive index measured below the gap by 3% on average, while Abbe numbers were about a quarter too high, and absorption near the edge was often only half the measured."}, "notes": ["The onsets share the error of HSE06's gap. In our tests on 35 oxides of early transition metals to which it gave over 4 eV, HSE06's gap was always wider than the measured one, mostly an edge of absorption, by 1.0 eV on average.", "Coordinates of k are in the reciprocal axes of the conventional cell.", "The remaining notes are on the crystal's structure and ground state.", "The gap in r²SCAN is typically 20 to 30% too narrow, by our tests."], "structure": {"cell": {"a": 5.123, "c": 13.504}, "sites": [["Zn", "6a", 0, 0, 0.25], ["Ti", "6b", 0, 0, 0], ["O", "18e", 0.376, 0, 0.25]], "relaxed_in": "r²SCAN", "starting_structure": "a guess, made by putting other elements into a known structure and scaling its cell"}, "values": {"refractive_index_at_long_wavelengths": 2.32, "electronic_permittivity": 5.36, "refractive_index_at_589_nm": 2.41, "refractive_index_at_589_nm_by_polarisation": {"across c": 2.42, "along c": 2.4}, "birefringence_at_long_wavelengths": 0.017, "birefringence_at_589_nm": 0.013, "abbe_number": 18, "onset_of_direct_absorption_at_1_per_μm_eV": 4.07, "onset_above_band_gap_eV": 0.07, "onset_of_direct_absorption_at_10_per_μm_eV": 4.23, "direct_absorption_at_589_nm_per_μm": 0, "efficiency_of_an_ideal_solar_cell_0.5_μm_thick_by_direct_absorption_percent": 0.0}, "ground_state": {"method": "r²SCAN", "program": "dft", "energy_above_hull_meV_per_atom": 67, "magnetic_order": "none"}, "notes_on_the_results": {"notes": ["Every transition is moved up by 1.21 eV, which makes the least direct gap 4.07 eV, as in HSE06. The band gap in HSE06 is 4.01 eV, and without phonons nothing is absorbed between the two.", "The transition across r²SCAN's least direct gap, at a point near k = (0, 0.06, 0.22), is weak: its Kane energy 2|p|²/m is 0.58 eV, as a mean over polarisations (0.87 across c and 0.00 along c). The first transition at that point whose mean Kane energy is 1 eV or more lies 0.22 eV higher.", "The polarisations' onsets lie close together: their spread, from where one reaches 1 per μm to where all do, is 0.03 eV.", "Up to 11 eV, the mean ε₂, smoothed, has peaks of 10 at 5.5 eV and 5.2 at 8.3 eV.", "The remaining notes are on the crystal's structure and ground state.", "Another structure of this formula, one from the Materials Project in space group R-3, lies 58 meV per atom below the crystal."]}, "run_times": {"this_property": ["HSE06 single point with band energies (10 atoms, 108 k-points, bands at 4 k-points): 21 s on 16 vCPUs (AMD EPYC).", "r²SCAN single point with independent-particle optics, 2 runs (10 atoms, 196 k-points): 9 s (1 k-point for the optics, 25 empty bands) and 3.0 min (36 empty bands) on 4 vCPUs (AMD EPYC).", "Together these used 18 vCPU-minutes."]}}